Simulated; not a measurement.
{"formula": "Ti3Sn5S12", "space_group": "Pm", "property": "surface energy and band edges", "of": {"face": "(0 0 1)", "terminations": ["S, with Sn at 0.60 Å and S at 1.61 Å beneath it as cut", "S, with Sn at 0.61 Å and S at 1.43 Å beneath it as cut"]}, "method": {"name": "r²SCAN+rVV10 on a slab, with HSE06 for the band edges that are marked so", "program": "dft", "known_error": "In our tests on ten faces, ionisation energies were on average 0.4 eV off in HSE06 and 0.8 in r²SCAN, and up to 1.1 and 1.7 too low (MgO), and seven faces' affinities 0.3 and 0.4 eV off on average, and up to 0.9 and 1.2; the surface energy is untested."}, "notes": ["Layers, chains or molecules can stay where the learned potential left them, with forces under the limit, so the outer atoms' moves are unsure.", "The cut breaks 3.1 Sn–S (2.98 Å) bonds per nm², besides 3.1 Sn–S (3.17 Å) contacts, for the two new faces together.", "The slab's two sides differ, so its energy and stress are their means, and any pair of numbers is in the order of the terminations.", "The slab is bare and stoichiometric. A learned potential (PET-OMat) chose its cut and starting positions, from which r²SCAN+rVV10 relaxed it, with its middle held. A reconstruction may have been missed.", "The values leave out spin–orbit coupling."], "caution": "Some of these results are doubtful; see the notes after them.", "values": {"mean_surface_energy_J_per_m2": 0.26, "ionisation_energy_eV": [5.61, 5.31], "electron_affinity_eV": [5.15, 4.85], "ionisation_energy_hse06_eV": [5.77, 5.45], "electron_affinity_hse06_eV": [4.83, 4.52], "mean_tensile_surface_stress_averaged_over_directions_N_per_m": 0.2, "outer_atoms_move_out_from_slab_middle_A": [{"S": 0.03}, {"S": 0.04}]}, "structure": {"cell": {"a": 9.017, "b": 3.608, "c": 13.567, "beta": 90.47}, "sites": [["Ti", "1a", 0, 0, 0], ["Ti", "1a", 0.4836, 0, 0.6046], ["Ti", "1b", 0.1678, 0.5, 0.5123], ["Sn", "1a", 0.3626, 0, 0.2363], ["Sn", "1a", 0.8692, 0, 0.395], ["Sn", "1b", 0.2933, 0.5, 0.8833], ["Sn", "1b", 0.6754, 0.5, 0.1097], ["Sn", "1b", 0.7803, 0.5, 0.732], ["S", "1a", 0.0085, 0, 0.5702], ["S", "1a", 0.096, 0, 0.8392], ["S", "1a", 0.3367, 0, 0.4549], ["S", "1a", 0.4968, 0, 0.0524], ["S", "1a", 0.5858, 0, 0.7711], ["S", "1a", 0.8602, 0, 0.1613], ["S", "1b", 0.0624, 0.5, 0.3498], ["S", "1b", 0.1551, 0.5, 0.0605], ["S", "1b", 0.3165, 0.5, 0.6627], ["S", "1b", 0.5595, 0.5, 0.2803], ["S", "1b", 0.6454, 0.5, 0.551], ["S", "1b", 0.8229, 0.5, 0.948]], "relaxed_in": "r²SCAN+rVV10", "starting_structure": "a calculated one from the Materials Project", "slab": {"atoms": 40, "thickness_A": 27.1, "surface_cell": {"a": 3.61, "b": 9.02, "gamma": 90.0}}}, "ground_state": {"method": "r²SCAN+rVV10", "program": "dft", "energy_above_hull_meV_per_atom": 7, "magnetic_order": "none"}, "notes_on_the_results": {"notes": ["Those differ slightly, which adds to the error of any difference between the runs, and can by itself fail a check.", "Another cut of this face gives 0.27 J/m², as the mean of its two sides.", "The remaining notes are on the crystal's structure and ground state.", "In r²SCAN+rVV10, a gap as narrow as this crystal's is often half the real one, or less."]}, "run_times": {"this_property": ["The learned potential PET-OMat, first guess at the structure, which DFT may not use (20 atoms): 11 s on 4 vCPUs (Intel Xeon).", "The learned potential PET-OMat, screening and relaxations of candidate slabs, 3 runs (at most 128 atoms): from 2.2 min (1 face) to 7.8 min (14 faces) on 16 vCPUs (AMD EPYC), summing to 13 min.", "r²SCAN+rVV10 single point, 18 runs: from 14 s (20 atoms, 80 k-points) to 2.6 min (60 atoms, 60 k-points, cell with vacuum) on 16 vCPUs (AMD EPYC), summing to 19 min.", "r²SCAN+rVV10 single point, 5 runs (20 atoms): from 21 s (10 k-points, cell with vacuum) to 57 s (32 k-points, cell with vacuum) on 4 vCPUs, summing to 2.6 min.", "r²SCAN+rVV10 relaxation in a fixed cell, 2 runs (20 atoms, 21 k-points, cell with vacuum): 51 s (8 steps) and 73 s (7 steps) on 4 vCPUs.", "r²SCAN+rVV10 relaxation in a fixed cell, 8 runs (cell with vacuum): from 37 s (40 atoms, 21 k-points, 5 steps) to 3.0 min (60 atoms, 30 k-points, 8 steps) on 16 vCPUs, summing to 11 min.", "r²SCAN+rVV10 single point with band energies, 5 runs: from 12 s (20 atoms, 48 k-points, bands at 1 k-point) to 3.3 min (60 atoms, 60 k-points, bands at 21 k-points, cell with vacuum) on 16 vCPUs (AMD EPYC), summing to 8.2 min.", "r²SCAN+rVV10 single point with band energies (20 atoms, 36 k-points, bands at 1 k-point): 23 s on 4 vCPUs (AMD EPYC).", "HSE06 single point with band energies (20 atoms, 36 k-points, bands at 4 k-points): 31 s on 32 vCPUs (AMD EPYC).", "HSE06 single point (20 atoms, 36 k-points): 17 min on 32 vCPUs (Intel Xeon).", "HSE06 single point, 4 runs (cell with vacuum): from 32 s (20 atoms, 10 k-points) to 3.9 min (40 atoms, 12 k-points) on 16 vCPUs (AMD EPYC), summing to 8.4 min.", "Together these used 26 vCPU-hours.", "These runs were for 4 cuts of its faces together."]}}